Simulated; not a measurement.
{"formula": "Na2Au2UTe4", "space_group": "C2/m", "property": "Mössbauer parameters", "of": {"nucleus": "197Au"}, "method": {"name": "r²SCAN+rVV10", "program": "dft", "known_error": "Those of linear gold(I) were 11 to 38% too small, and those of square-planar gold(III) up to 1.9 mm/s off, most of all where the measured one is near zero. These runs use the DFT code's usual PAW data, as the ground state did."}, "notes": ["The hyperfine field rests on the calculated magnetic order, leaves out its orbital and dipolar parts, which can be as large, and isn't given as a value. It has hardly been tested at this nucleus, and may be several times off.", "Spin–orbit coupling is left out, which can move the gradients at and beside Au, U and Te. In our tests it moved some heavy elements' by next to nothing, and Bi's in Bi₂Se₃ by over half.", "The gradients are those of the magnetic state, whose order, uneven filling of the orbitals or slight distortion can give a site a gradient or an asymmetry that the structure's symmetry forbids.", "The remaining notes are on the crystal's structure and ground state.", "A partly filled 5f shell has several states in r²SCAN, and a calculation can end in one that is up to 0.1 eV per atom above the lowest, with another gap and another ranking of the magnetic orders.", "The ground state's moments on uranium are the spins alone, without the orbital moments that spin–orbit coupling brings. The real moments on uranium, and their order, may be quite different, or they may vanish.", "Spin–orbit coupling, which is left out, splits the 5f bands of uranium, and may change the band gap markedly.", "Without spin–orbit coupling, a narrow gap in r²SCAN+rVV10 of a compound of Sb, Te, Hg or Tl can be too wide as well as too narrow.", "r²SCAN+rVV10 can choose the wrong magnetic order, or give one to a crystal that really has none."], "values": {"sites": {"Au": {"isomer_shift_mm_per_s": null, "quadrupole_splitting_mm_per_s": 0.77, "Vzz_1e21_V_per_m2": 7.13, "asymmetry": 0.31, "Vzz_axis": "towards a neighbouring Te", "contact_hyperfine_field_T": null}}}, "structure": {"cell": {"a": 15.673, "b": 4.345, "c": 8.185, "beta": 116.12}, "sites": [["Na", "4i", 0.1247, 0, 0.6098], ["Au", "4i", 0.3175, 0, 0.0041], ["U", "2a", 0, 0, 0], ["Te", "4i", 0.2142, 0, 0.2358], ["Te", "4i", 0.4975, 0, 0.7305]], "relaxed_in": "r²SCAN+rVV10", "starting_structure": "a calculated one from the Alexandria database"}, "ground_state": {"method": "r²SCAN+rVV10", "program": "dft", "energy_above_hull_meV_per_atom": 42, "magnetic_order": "antiferromagnetic", "kind_of_order_is_decided_in_this_method": false}, "notes_on_the_results": {"notes": ["The parameters are for atoms at rest. Velocities are for the γ ray of 77.3 keV. The splitting has the sign of eQVzz, for the ground level's tabulated quadrupole moment Q of +547 mb (Stone, IAEA, INDC(NDS)-0833, 2021).", "At Au the isomer shift comes out as −0.89 mm/s.", "At Au the calculation gives a contact hyperfine field of size 0.9 T.", "The isomer shift is against a source in Pt, from the density at the nucleus by a straight line that is fitted to the measured shifts of 12 sites. It misses those by nearly a fifth of their range, so the shift isn't given as a value.", "The remaining notes are on the crystal's structure and ground state.", "Against the structure on which the magnetic orders were first compared, the lowest one's relaxation shifts atoms by up to 0.05 Å."]}, "run_times": {"this_property": ["r²SCAN+rVV10 single point with electric field gradients (18 atoms, 108 k-points, spin-polarised): 62 s on 16 vCPUs (Intel Xeon)."]}}